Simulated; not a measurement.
{"formula": "TmRu2", "space_group": "P6_3/mmc", "property": "electric field gradients and quadrupole couplings", "method": {"name": "r²SCAN", "program": "our DFT code", "known_error": "In our tests on 74 crystals, none a known magnet or with a U, 83 quadrupole couplings lay typically 10% from the measured ones, but small ones can be far off, and in four salts with nearly degenerate d orbitals Fe's Mössbauer splittings were mostly 1.6 to 3 times too large."}, "notes": ["In our tests on five metals of lanthanides with 4f in the core, each relaxed in both codes, our DFT code's and VASP's gradients at atoms other than the lanthanide and Pt differed by up to a quarter, and small ones and their asymmetries by more.", "The remaining notes are on the crystal's structure and ground state.", "Tm is calculated as trivalent, with its 4f electrons held in the core, so their moment and levels are left out. Its PAW file is pslibrary's, regenerated with an added f projector that was set by agreement with VASP."], "caution": "Some of these results are doubtful; see the notes after them.", "values": {"sites": null}, "structure": {"cell": {"a": 5.182, "c": 8.835}, "sites": [["Tm", "4f", "1/3", "2/3", 0.0676], ["Ru", "2a", 0, 0, 0], ["Ru", "6h", 0.8289, 0.6578, 0.25]], "relaxed_in": "r²SCAN", "starting_structure": "a calculated one from the Materials Project"}, "ground_state": {"method": "r²SCAN", "program": "our DFT code", "energy_above_hull_meV_per_atom": 0, "magnetic_order_without_4f_moments": "ferromagnetic", "kind_of_order_is_decided_in_this_method": false}, "notes_on_the_results": {"notes": ["The run for the nuclei lost most of the crystal's weak moments, so its values aren't those of the magnetic state.", "The gradients are for atoms at rest. Vzz is the tensor's principal value of largest size, in 10²¹ V/m², and η its asymmetry. C_Q is the size of eQVzz/h, for ¹⁰¹Ru, which has spin 5/2 and Q = +460 mb (Stone, IAEA, INDC(NDS)-0833, 2021). A site's number counts its element's sites in the structure's order. None is given as a value, since a gradient at Ru didn't settle.", "At Ru1, Vzz = −6.81 along c and η = 0, so ¹⁰¹Ru has C_Q = 75.8 MHz and its highest NQR line at 22.7 MHz.", "The gradient at Ru2 didn't settle, since its Vzz of about +1.47 changes by 0.71 on a coarser mesh of k-points.", "By Löwdin's projections, Ru1's d orbitals hold 7.33 electrons, and dxy + dx²−y² − (dxz + dyz)/2 − dz² is +0.18, with z along the axis of Vzz. These counts move charge from anions to cations, so they compare only between sites with like neighbours, and to about 0.03 electron. A positive imbalance makes Vzz more positive, but uneven p orbitals, which aren't counted, often outweigh it.", "Vzz at other sites: Tm −0.62. Vzz at Tm is unsure, since the 4f electrons are frozen as a round shell, which leaves out their own gradient.", "At another element's site that isn't called unsure, a coarser mesh of k-points may change the gradient by up to a quarter, or by 0.04 × 10²¹ V/m² where it is small.", "The remaining notes are on the crystal's structure and ground state.", "Learned potentials relaxed some other structures of this formula and put them higher, and DFT didn't calculate them, so one may still be lower.", "DFT often gives a metal weak moments, outside its 4f shells, that the real one lacks, so this one's may not be real."]}, "run_times": {"this_property": ["Our DFT code, r²SCAN single point with electric field gradients, 2 runs (12 atoms, spin-polarised): 35 s (600 k-points) and 58 s (1,152 k-points) on 16 vCPUs (AMD EPYC).", "Our DFT code, r²SCAN single point (12 atoms, 600 k-points, spin-polarised): 39 s on 16 vCPUs (AMD EPYC).", "Together these used 35 vCPU-minutes."]}}